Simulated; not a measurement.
{"formula": "SrH2", "space_group": "Pnma", "property": "a structure, formation energy and energy above competing phases from up to four learned potentials", "method": {"name": "a look by learned potentials, starting from the crystal as relaxed in r²SCAN", "program": "UPET 0.3.1; MACE 0.3.16; ASE 3.30", "run_in": "the learned potential PET-MAD", "as_run": ["Learned potentials relaxed the crystal again, with its symmetry kept, so the structure and all values here come from their relaxations and not from DFT's. They give no moments and no gap. This is PET-MAD's structure."], "in_general": "Up to four learned potentials, and not DFT, relax the crystal, its elements and its likeliest competing phases: PET-MAD 1.6 and PET-OMATPES, which learned r²SCAN, and PET-OMat and MACE-MPA-0, which learned PBE. The first that suits it gives the values. None has dispersion or tells magnetic orders apart. For nine in ten dense, nonmagnetic crystals, volume was within 1% of r²SCAN's, and energy above competing phases within 25 meV per atom. ASE relaxes each structure, and our own scripts compare their energies. A gas is taken as a solid, with a fixed correction to r²SCAN's gas in the potentials that learned that functional."}, "notes": ["potential | learned from | space group | volume (Å³ per atom) | formation energy (eV per atom) | height above the lowest mixture (meV per atom) | height above the formula's lowest other listed structure (meV per atom)", "Fixed settings of the potentials' relaxations of a crystal and its competing phases, unless a run says otherwise: BFGS moves the atoms and the cell together, in steps of up to 0.15 Å, until the forces are under 0.003 eV/Å or ten energies in a row lie within 0.04 meV per atom. It stops after 300 steps, or fewer in a cell of over 20 atoms, and has then settled only if its energy moved by under 2 meV per atom in the last fifth of those steps."], "structure": {"cell": {"a": 6.347, "b": 3.842, "c": 7.301}, "sites": [["Sr", "4c", 0.2393, 0.25, 0.1119], ["H", "4c", 0.3551, 0.25, 0.4281], ["H", "4c", 0.473, 0.25, 0.8224]], "relaxed_in": "r²SCAN", "starting_structure": "a measured one, of the deuterated compound, from the Crystallography Open Database"}, "values": {"volume_in_a_learned_potential_at_its_own_relaxed_structure_in_Å³_per_atom": 14.86, "formation_energy_in_a_learned_potential_at_its_own_relaxed_structures_in_eV_per_atom": -0.674, "energy_above_competing_phases_in_a_learned_potential_at_its_own_relaxed_structures_in_meV_per_atom": 7}, "notes_on_the_results": {"notes": ["Learned potentials relaxed the crystal again, with its symmetry kept, so the structure and all values here come from their relaxations and not from DFT's. They give no moments and no gap. This is PET-MAD's structure.", "Relaxed SrH₂: space group Pnma, 12 atoms in the primitive cell, 14.86 Å³ per atom, 3.34 g/cm³", "{\"group\": \"Pnma\", \"cell\": {\"a\": 6.363, \"b\": 3.871, \"c\": 7.237}, \"sites\": [[\"Sr\", \"4c\", 0.2392, 0.25, 0.1101], [\"H\", \"4c\", 0.3556, 0.25, 0.4287], [\"H\", \"4c\", 0.4741, 0.25, 0.8229]]}", "Neighbours: Sr has 9 H at 2.42 to 2.82 Å. H1 has 4 Sr (3 at 2.42 and 1 at 2.46 Å). H2 has 5 Sr (1 at 2.56, 2 at 2.70 and 2 at 2.82 Å). The shortest Sr–Sr distance is 3.77 Å.", "PET-MAD | r²SCAN | Pnma | 14.86 | −0.674 | −584 | 7", "PET-OMATPES | r²SCAN | Pnma | 14.88 | −0.662 | −662 | −27", "PET-OMat | PBE | Pnma | 14.95 | −0.536 | −475 | −16", "MACE-MPA-0 | PBE | Pnma | 15.18 | −0.527 | −465 | −18", "Each potential's energies are on its own scale. It relaxed the elements too, and the listed phases that were likeliest to compete: one compound of another formula and 3 other structures of this formula. In PET-MAD the energy above these competing phases is 7 meV per atom, which is the height above the lowest other listed structure.", "In PET-MAD, PET-OMat and MACE-MPA-0, the lowest mixture is 56% elemental H (based on a solid in space group Cmce) and 44% Sr₃H (from Alexandria, space group Fd-3m), by atoms. In PET-OMATPES, it is 67% elemental H (based on a solid in space group Cmce) and 33% elemental Sr (space group Fm-3m), by atoms. In each potential, the formula's lowest other listed structure is SrH₂ (structure by analogy, space group Fm-3m).", "The two that learned r²SCAN differ by over 40 meV per atom in a height, although their atoms are arranged alike, so at least one of them is far off here.", "Relaxing the crystal took 12 steps in PET-MAD, 15 steps in PET-OMATPES (from PET-MAD's result), 13 steps in PET-OMat and 16 steps in MACE-MPA-0."]}, "run_times": {"this_calculation": ["The learned potentials MACE-MPA-0, PET-MAD, PET-OMat and PET-OMATPES, relaxation in each, 9 runs: from 16 s (1 atom) to 29 s (12 atoms) on 4 vCPUs, summing to 3.4 min."]}}